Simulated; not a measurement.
{"formula": "Ba6RhAu2", "space_group": "P2_1/c", "property": "plasma frequency and Fermi velocity", "method": {"name": "r²SCAN", "program": "The DFT code and BoltzTraP2 26.3.1", "known_error": "In our tests on 28 metals, its plasma frequencies missed the measured ones by 13% in the median and were mostly too high, most of all in the magnets Fe and FeSn, at 1.7 and 2.6 times the measured."}, "notes": ["BoltzTraP2 interpolated the bands from 4324 irreducible k-points. The sums over the Fermi surface are at 300 K, without spin–orbit coupling. The plasma frequency is Drude's, unscreened. All electrons are taken to have one mean free path λ, which isn't calculated. Correlations that make electrons heavier are left out."], "values": {"plasma_frequency_eV": 1.62, "rms_fermi_velocity_1e5_m_per_s": 2.63, "resistivity_times_mean_free_path_1e-16_ohm_m2": 52.7, "lowest_plasma_frequency_eV": 1.38, "highest_plasma_frequency_eV": 1.78, "resistivity_times_mean_free_path_along_best_axis_1e-16_ohm_m2": 45.3, "resistivity_times_mean_free_path_along_worst_axis_1e-16_ohm_m2": 66.4}, "structure": {"cell": {"a": 7.92, "b": 8.425, "c": 13.425, "beta": 119.09}, "sites": [["Ba", "4e", 0.068, 0.0659, 0.2332], ["Ba", "4e", 0.2542, 0.6963, 0.0862], ["Ba", "4e", 0.3666, 0.1799, 0.0589], ["Rh", "2a", 0, 0, 0], ["Au", "4e", 0.33, 0.1048, 0.7811]], "relaxed_in": "r²SCAN", "starting_structure": "a calculated one from the Open Quantum Materials Database"}, "ground_state": {"method": "r²SCAN", "program": "dft", "energy_above_hull_meV_per_atom": 0, "magnetic_order": "none"}, "notes_on_the_results": {"notes": ["The plasma frequency is 1.78 eV along b, 1.67 at 19° from c and 1.38 at 19° from the normal to the bc plane, with a root mean square of 1.62. On their own k-mesh, these sums have 0.63 states per eV and atom at the Fermi level.", "The resistivity times λ is 45.3 × 10⁻¹⁶ Ω m² along b, 50.6 at 16° from c and 66.4 at 16° from the normal to the bc plane, with a harmonic mean of 52.7."]}, "run_times": {"this_property": ["r²SCAN single point with band energies, 17 runs (18 atoms, 60 k-points): from 29 s (bands at 35 k-points) to 2.4 min (bands at 721 k-points) on 16 vCPUs (AMD EPYC), summing to 29 min.", "BoltzTraP2, band interpolation and Boltzmann transport, 5 runs (18 atoms): from 2 s (12 bands, 35 irreducible k-points) to 11 s (12 bands, 1,573 irreducible k-points) on 4 vCPUs (Intel Xeon), summing to 21 s.", "BoltzTraP2, band interpolation and Boltzmann transport (18 atoms, 12 bands, 4,324 irreducible k-points): 55 s on 32 vCPUs (AMD EPYC).", "Together these used 8.2 vCPU-hours."]}}